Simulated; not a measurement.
{"formula": "Tl3PS4", "space_group": "Pnma", "property": "the gap in a hybrid whose exact exchange follows the crystal's screening at every distance", "method": {"name": "a range-separated dielectric-dependent hybrid, starting from the crystal as relaxed in r²SCAN+rVV10", "program": "dft", "run_in": "DD-RSH-CAM with spin–orbit coupling", "in_general": "DD-RSH-CAM (Chen et al., 2018, Phys. Rev. Materials 2, 073803) has full exact exchange at short range, and at long range a share 1/ε∞, by r²SCAN. Elements beyond Ni bring spin–orbit coupling, except beside some lanthanides. Zero-point motion is omitted. On 37 semiconductors without O or Cu, at measured cells, its mean error was 0.16 eV, and plain HSE06's 0.22. Many oxides' gaps are 0.5 to 1 eV too wide. The DFT code gives the permittivity, the screening and the levels. Our own scripts fit the range, and find the band edges, taking levels between the k-mesh's points from a like hybrid of shorter range."}, "structure": {"cell": {"a": 8.758, "b": 10.754, "c": 8.992}, "sites": [["Tl", "4c", 0.1172, 0.25, 0.1114], ["Tl", "8d", 0.0571, 0.5474, 0.3029], ["P", "4c", 0.2222, 0.25, 0.5284], ["S", "4c", 0.0068, 0.25, 0.4396], ["S", "4c", 0.2003, 0.25, 0.7576], ["S", "8d", 0.161, 0.5939, 0.9659]], "relaxed_in": "r²SCAN+rVV10", "starting_structure": "a measured one from the Crystallography Open Database"}, "values": {"band_gap_by_DD-RSH-CAM_in_eV": 2.72, "excess_of_the_least_direct_gap_over_the_band_gap_by_DD-RSH-CAM_in_eV": 0.02, "electronic_permittivity_by_r²SCAN": 6.52, "inverse_range_of_the_screening_in_Å⁻¹": 1.19}, "notes_on_the_results": {"notes": ["The DFT code calculated the crystal as relaxed in r²SCAN+rVV10, with no atom moved, and made its orbitals self-consistent in the dielectric-dependent hybrid DD-RSH-CAM. Here its share of exact exchange falls from 100% at short range to 15.3% at long range, and the rest is PBE's. The share is half way down when two electrons are 0.40 Å apart.", "The share at long range is the inverse of the electronic permittivity, which by perturbation theory in r²SCAN is 6.52, the mean of the principal values 6.51, 6.51 and 6.55.", "The inverse range, μ = 1.19 Å⁻¹, is fitted to the screening, as calculated at 1940 wavevectors in the random-phase approximation on r²SCAN's bands.", "Band gap in DD-RSH-CAM, with spin–orbit coupling: 2.72 eV, indirect, from Γ to a point near k = (0.26, 0, 0). At their nearest, the two edges' k-points lie 0.18 Å⁻¹ apart. The least direct gap is 2.73 eV, at a point near k = (0, 0, 0.17). Without the coupling the band gap is 2.88 eV. The change that the coupling makes was found on a coarser k-mesh. Here k is in the reciprocal axes of the conventional cell."]}, "run_times": {"this_calculation": ["r²SCAN DFPT permittivity and Born charges with their ground state (32 atoms, 3×3×3 k-mesh, further k-points of its own for the field's response): 34 s on 16 vCPUs (AMD EPYC).", "RPA@r²SCAN dielectric matrix at one q-point with its ground state (32 atoms, 1 k-point, 3,533 empty bands, 100 eV screening cutoff): 2.5 min on 16 vCPUs (AMD EPYC).", "DD-RSH-CAM single point, 2 runs (32 atoms): 53 s (4 k-points) and 75 s (8 k-points) on 32 vCPUs (AMD EPYC).", "DD-RSH-CAM's screened stand-in single point with band energies, 2 runs (32 atoms, bands at 7 k-points): 2.6 min (4 k-points) and 3.1 min (8 k-points) on 32 vCPUs (AMD EPYC).", "r²SCAN+SOC single point with band energies (32 atoms, 8 k-points, with a search for the band edges over many further k-points): 51 s on 16 vCPUs (Intel Xeon).", "DD-RSH-CAM+SOC single point (32 atoms, 4 k-points): 15 min on 32 vCPUs (AMD EPYC).", "DD-RSH-CAM's screened stand-in+SOC single point with band energies (32 atoms, 4 k-points, bands at 2 k-points): 32 min on 32 vCPUs (AMD EPYC).", "Together these used 30 vCPU-hours."]}}